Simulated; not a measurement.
{"material": "amorphous Sn₀.₈Hf₀.₂O₂ on 4H-SiC", "family": "amorphous insulators on GaN and silicon carbide", "design": {"channel": "4H-SiC", "host": "Sn", "guest": "Hf", "share": 0.2, "nitrogen": 0}, "what": "one cell of amorphous Sn₀.₈Hf₀.₂O₂", "formula": "Hf7Sn28O70", "method": "Quenched from the melt with the learned potential PET-MAD, which also gave the vibrations, and relaxed with its cell in r²SCAN (our DFT code). The gap with vibrations is from one snapshot, so its difference from the gap at rest is noisy. A gap is at Γ. It passes over one filled level for every 20 anions, and up to as many empty ones that are spread over fewer than ten atoms. The optical permittivity is from r²SCAN in VASP.", "check_against_measurements": {"summary": "Barriers for holes were compared with 18 photoemission values from three groups, mostly of simple oxides on GaN. A change of insulator within one group's values was 0.63 eV off, against 1.03 eV for predicting no change, but among the metal oxides alone it was hardly better than predicting no change. Barriers for electrons failed the same check (1.6 eV off, no better than no change), and oxynitrides, the interface's own dipole and the other properties are unchecked.", "properties": {"barrier for holes": {"bar": "missed, with an error in a change of 0.63 eV, where 0.5 was allowed and predicting no change gives 1.03", "least_change_taken_as_resolved": "0.65 eV"}}, "failed": {"barrier for electrons": "an error in a change of 1.63 eV, against a bar of 0.50 and 1.60 for predicting no change"}}, "known_limit": "Against 12 measured cases on GaN and SiC, ten of this method's conduction edges were within about 0.8 eV, as often high as low. MgO's was about 3 eV too low, and that of an oxide of Al and Ti 1.5 eV too high. So a change in the barrier for electrons between insulators was no better than predicting none.", "caveats": ["By our own rule, a cell is partly crystallised if its cations' strongest Bragg peak is over half a perfect crystal's. Glassy ones have 0.15 to 0.4 of it, and some lie between.", "The hybrid's gaps of these glasses can miss those of real films by about 2 eV either way. Silica's is 9.9 eV against a measured 8.9 (Afanas'ev and Stesmans, 2000), and MgO's barriers on GaN are 2.3 eV for holes and 0.1 for electrons, against a measured 1.2 and 2.8 (Supardan and colleagues, 2019)."], "quench_ps": 13.8, "partly_crystallised": false, "density_g_cm3": 6.663, "optical_permittivity_zz": 4.004, "gap_ev": {"r2scan": 1.977, "hse06": 3.008, "dielectric_dependent_pbe0": 3.745, "dielectric_dependent_pbe0_with_vibrations": 3.525}, "cations": {"Hf": {"anions_around": 6.571, "median_bond_angstrom": 2.121}, "Sn": {"anions_around": 5.679, "median_bond_angstrom": 2.064}}, "largest_force_left_ev_angstrom": 0.022, "structure_from_learned_potential": {"lattice_angstrom": [[11.27, 0.0, 0.0], [0.0, 11.27, 0.0], [0.0, 0.0, 11.27]], "sites_fractional": [["Hf", 0.9791, 0.8228, 0.9482], ["O", 0.3121, 0.3461, 0.8459], ["O", 0.0073, 0.0873, 0.6442], ["Sn", 0.0464, 0.7602, 0.6208], ["O", 0.7416, 0.711, 0.5417], ["O", 0.1854, 0.8712, 0.6601], ["O", 0.7671, 0.1253, 0.754], ["O", 0.3459, 0.0552, 0.9282], ["O", 0.196, 0.1607, 0.7732], ["O", 0.9431, 0.5931, 0.6361], ["O", 0.26, 0.5394, 0.4136], ["O", 0.5672, 0.5284, 0.9096], ["O", 0.8216, 0.5127, 0.0862], ["O", 0.0049, 0.3445, 0.0484], ["Sn", 0.8989, 0.0268, 0.1966], ["Hf", 0.1258, 0.295, 0.8779], ["Sn", 0.7451, 0.5934, 0.9393], ["O", 0.9333, 0.9267, 0.336], ["Hf", 0.4993, 0.9506, 0.8926], ["Sn", 0.7512, 0.834, 0.7191], ["O", 0.619, 0.6696, 0.0736], ["Sn", 0.4524, 0.4575, 0.7811], ["Sn", 0.4698, 0.1972, 0.3531], ["O", 0.378, 0.4282, 0.6195], ["O", 0.4648, 0.8348, 0.0236], ["O", 0.5918, 0.0881, 0.9816], ["O", 0.9649, 0.274, 0.7831], ["Sn", 0.827, 0.3288, 0.0959], ["O", 0.5192, 0.9726, 0.2084], ["O", 0.6749, 0.5305, 0.4606], ["O", 0.8306, 0.3666, 0.5609], ["O", 0.8859, 0.9198, 0.825], ["Sn", 0.1808, 0.0423, 0.0314], ["Sn", 0.9308, 0.0932, 0.8011], ["O", 0.8127, 0.15, 0.0841], ["Sn", 0.6077, 0.8184, 0.171], ["O", 0.9529, 0.2035, 0.4454], ["O", 0.1622, 0.9944, 0.4565], ["O", 0.4228, 0.873, 0.7377], ["Sn", 0.6582, 0.2022, 0.8607], ["Hf", 0.7672, 0.5413, 0.6158], ["O", 0.4634, 0.7619, 0.2884], ["Hf", 0.527, 0.4333, 0.5038], ["Sn", 0.3365, 0.7423, 0.6517], ["Sn", 0.7877, 0.2613, 0.4027], ["Sn", 0.9942, 0.2944, 0.6004], ["O", 0.8405, 0.7334, 0.9864], ["Sn", 0.0898, 0.5786, 0.3668], ["O", 0.064, 0.4421, 0.4826], ["O", 0.1631, 0.2256, 0.5438], ["Sn", 0.3792, 0.9379, 0.328], ["Sn", 0.2129, 0.7745, 0.1085], ["Sn", 0.646, 0.094, 0.155], ["Sn", 0.3525, 0.58, 0.2596], ["O", 0.6987, 0.7789, 0.3266], ["O", 0.0018, 0.7141, 0.4398], ["O", 0.6526, 0.9083, 0.5889], ["O", 0.3921, 0.3334, 0.4261], ["O", 0.7387, 0.9372, 0.1346], ["O", 0.1763, 0.3019, 0.3337], ["O", 0.7604, 0.1087, 0.3058], ["O", 0.2579, 0.9307, 0.1805], ["O", 0.6058, 0.4624, 0.6679], ["O", 0.2123, 0.2221, 0.0389], ["O", 0.0522, 0.1322, 0.2107], ["O", 0.2072, 0.6949, 0.2701], ["O", 0.3913, 0.861, 0.4986], ["O", 0.1793, 0.8734, 0.962], ["Sn", 0.1193, 0.1396, 0.3737], ["O", 0.5191, 0.2911, 0.8029], ["O", 0.3819, 0.6292, 0.8093], ["O", 0.6137, 0.2806, 0.4519], ["O", 0.0602, 0.4947, 0.2114], ["O", 0.3062, 0.4335, 0.1742], ["O", 0.9096, 0.5224, 0.877], ["O", 0.045, 0.1191, 0.933], ["O", 0.3171, 0.1088, 0.3153], ["O", 0.3559, 0.0993, 0.627], ["O", 0.5324, 0.0778, 0.7605], ["O", 0.0416, 0.7267, 0.802], ["O", 0.4982, 0.5443, 0.351], ["O", 0.737, 0.6542, 0.764], ["O", 0.8203, 0.3613, 0.2665], ["Sn", 0.237, 0.3872, 0.5091], ["Sn", 0.8425, 0.8176, 0.4313], ["O", 0.8993, 0.8605, 0.6005], ["O", 0.3392, 0.6473, 0.0845], ["O", 0.7237, 0.336, 0.9532], ["O", 0.0625, 0.6936, 0.0583], ["Sn", 0.3726, 0.1805, 0.7972], ["O", 0.1221, 0.3967, 0.6974], ["Sn", 0.9968, 0.5316, 0.0398], ["Sn", 0.4937, 0.9834, 0.6013], ["Sn", 0.0578, 0.5488, 0.7681], ["Hf", 0.1636, 0.3393, 0.168], ["O", 0.4719, 0.6533, 0.5718], ["O", 0.5518, 0.2326, 0.2043], ["O", 0.6403, 0.8568, 0.8525], ["O", 0.5113, 0.0436, 0.4313], ["Hf", 0.5777, 0.6884, 0.4364], ["O", 0.1321, 0.484, 0.9214], ["O", 0.0041, 0.9419, 0.0818], ["Sn", 0.4697, 0.6673, 0.9657], ["Sn", 0.1813, 0.0496, 0.6255], ["O", 0.1866, 0.6409, 0.634]]}, "structure_after_r2scan": {"lattice_angstrom": [[11.006, -0.139, 0.218], [-0.139, 11.641, -0.342], [0.218, -0.342, 11.09]], "sites_fractional": [["Hf", 0.0149, 0.8146, 0.9476], ["O", 0.3016, 0.3591, 0.8508], ["O", 0.9864, 0.0923, 0.6441], ["Sn", 0.0512, 0.7717, 0.6303], ["O", 0.7595, 0.6937, 0.5171], ["O", 0.1308, 0.9131, 0.7045], ["O", 0.7546, 0.0739, 0.7789], ["O", 0.3235, 0.0743, 0.9329], ["O", 0.1779, 0.1777, 0.775], ["O", 0.9467, 0.6176, 0.6312], ["O", 0.2969, 0.5283, 0.3961], ["O", 0.5639, 0.5303, 0.9121], ["O", 0.816, 0.4989, 0.0692], ["O", 0.001, 0.3516, 0.0631], ["Sn", 0.8927, 0.0289, 0.2052], ["Hf", 0.102, 0.3011, 0.8935], ["Sn", 0.7466, 0.5814, 0.9263], ["O", 0.9278, 0.9474, 0.3508], ["Hf", 0.4515, 0.9522, 0.8957], ["Sn", 0.7387, 0.8465, 0.7373], ["O", 0.6459, 0.701, 0.0401], ["Sn", 0.4478, 0.4557, 0.7851], ["Sn", 0.4733, 0.2004, 0.3624], ["O", 0.3593, 0.4579, 0.6245], ["O", 0.4275, 0.8397, 0.0255], ["O", 0.5713, 0.0705, 0.9879], ["O", 0.9414, 0.2547, 0.8077], ["Sn", 0.8197, 0.321, 0.0926], ["O", 0.5175, 0.9538, 0.2273], ["O", 0.696, 0.4988, 0.4588], ["O", 0.8331, 0.3609, 0.5716], ["O", 0.8866, 0.8984, 0.8486], ["Sn", 0.1613, 0.0523, 0.0503], ["Sn", 0.9262, 0.0713, 0.8163], ["O", 0.8112, 0.1447, 0.0849], ["Sn", 0.6236, 0.817, 0.1804], ["O", 0.9526, 0.2047, 0.4415], ["O", 0.1787, 0.0029, 0.452], ["O", 0.3998, 0.871, 0.7282], ["Sn", 0.6403, 0.1808, 0.8644], ["Hf", 0.7707, 0.5441, 0.6221], ["O", 0.5113, 0.7102, 0.2681], ["Hf", 0.5167, 0.4429, 0.5], ["Sn", 0.3725, 0.7246, 0.6251], ["Sn", 0.7879, 0.2725, 0.4053], ["Sn", 0.9761, 0.2702, 0.6211], ["O", 0.8995, 0.6761, 0.9721], ["Sn", 0.1381, 0.6135, 0.3869], ["O", 0.0781, 0.484, 0.4866], ["O", 0.1574, 0.2298, 0.5463], ["Sn", 0.3518, 0.9569, 0.3475], ["Sn", 0.2576, 0.7777, 0.1059], ["Sn", 0.6392, 0.0834, 0.1554], ["Sn", 0.3885, 0.5711, 0.2358], ["O", 0.7393, 0.7655, 0.3055], ["O", 0.0237, 0.7426, 0.4395], ["O", 0.6455, 0.8985, 0.5981], ["O", 0.3859, 0.3224, 0.4508], ["O", 0.7419, 0.9382, 0.1305], ["O", 0.1704, 0.3106, 0.3357], ["O", 0.7527, 0.115, 0.3095], ["O", 0.2492, 0.9288, 0.2007], ["O", 0.5954, 0.4711, 0.6664], ["O", 0.1984, 0.2361, 0.0416], ["O", 0.0614, 0.119, 0.2097], ["O", 0.2562, 0.7007, 0.2713], ["O", 0.3901, 0.861, 0.4915], ["O", 0.1937, 0.884, 0.9711], ["Sn", 0.1281, 0.1481, 0.3744], ["O", 0.515, 0.2851, 0.7978], ["O", 0.4036, 0.6381, 0.7848], ["O", 0.6099, 0.2839, 0.4582], ["O", 0.0726, 0.5204, 0.2251], ["O", 0.3166, 0.4334, 0.1528], ["O", 0.842, 0.4884, 0.7958], ["O", 0.0365, 0.1179, 0.945], ["O", 0.3147, 0.1235, 0.3091], ["O", 0.3482, 0.0963, 0.6394], ["O", 0.5196, 0.0684, 0.7694], ["O", 0.08, 0.7092, 0.7986], ["O", 0.5291, 0.5027, 0.3214], ["O", 0.7291, 0.674, 0.7651], ["O", 0.8235, 0.3614, 0.2654], ["Sn", 0.2263, 0.3964, 0.5067], ["Sn", 0.8583, 0.8217, 0.4384], ["O", 0.8911, 0.8611, 0.6157], ["O", 0.3661, 0.6375, 0.0603], ["O", 0.7035, 0.3122, 0.9613], ["O", 0.0923, 0.7081, 0.0724], ["Sn", 0.3562, 0.1923, 0.8045], ["O", 0.0918, 0.3943, 0.7016], ["Sn", 0.9938, 0.5579, 0.0722], ["Sn", 0.488, 0.9801, 0.6029], ["Sn", 0.0194, 0.5428, 0.7677], ["Hf", 0.162, 0.3594, 0.1739], ["O", 0.5012, 0.6413, 0.5281], ["O", 0.5486, 0.2217, 0.2035], ["O", 0.5962, 0.8424, 0.8599], ["O", 0.4939, 0.0536, 0.4422], ["Hf", 0.6288, 0.6448, 0.3942], ["O", 0.083, 0.4904, 0.9218], ["O", 0.9959, 0.9404, 0.0806], ["Sn", 0.496, 0.6938, 0.9352], ["Sn", 0.1691, 0.0589, 0.6293], ["O", 0.207, 0.6892, 0.5703]]}, "run_times": ["r²SCAN and HSE06 on the channel's crystal in our DFT code (8 atoms): 8 s on 16 vCPUs (Intel Xeon).", "melt, quench and vibrations of the glass with PET-MAD, 6 runs (105 atoms): 2,421 to 2,535 s each on 4 vCPUs (AMD EPYC).", "r²SCAN relaxation of the glass in our DFT code, 6 runs (105 atoms): 154 to 639 s each on 16 vCPUs (AMD EPYC, Intel Xeon).", "levels of the glass in our DFT code, once with HSE06 and twice with dielectric-dependent PBE0, 6 runs (105 atoms): 308 to 719 s each on 16 vCPUs (AMD EPYC, Intel Xeon).", "melt and quench of the insulator on the channel with PET-MAD, 10 runs (285 atoms): 1,310 to 2,521 s each on 16 vCPUs (AMD EPYC).", "r²SCAN relaxation of the stack in our DFT code, 10 runs (381 atoms): 249 to 688 s each on 16 vCPUs (AMD EPYC, Intel Xeon)."]}